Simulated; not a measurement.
{"formula": "Zr4C2Se", "space_group": "R-3m", "property": "electric field gradients and quadrupole couplings", "method": {"name": "r²SCAN", "program": "dft", "known_error": "In our tests on 74 crystals, none a known magnet or with a U, 83 quadrupole couplings lay typically 10% from the measured ones, but small ones can be far off, and in four salts with nearly degenerate d orbitals Fe's Mössbauer splittings were mostly 1.6 to 3 times too large."}, "notes": ["The gradients are for atoms at rest. Vzz is the tensor's principal value of largest size. A coupling is the size of eQVzz/h, for the isotope's tabulated quadrupole moment Q (Stone, IAEA, INDC(NDS)-0833, 2021). A site's number counts its element's sites in the structure's order.", "The gradients are those of the magnetic state, whose order, uneven filling of the orbitals or slight distortion can give a site a gradient or an asymmetry that the structure's symmetry forbids. Where it makes a site's atoms differ, the largest is given. An NQR line leaves out the hyperfine field of that order, which would split it."], "caution": "Some of these results are doubtful; see the notes after them.", "structure": {"cell": {"a": 3.422, "c": 35.119}, "sites": [["Zr", "6c", 0, 0, 0.1265], ["Zr", "6c", 0, 0, 0.2769], ["C", "6c", 0, 0, 0.4234], ["Se", "3a", 0, 0, 0]], "relaxed_in": "r²SCAN", "starting_structure": "a calculated one from the Alexandria database"}, "values": {"sites": {"Zr1": {"Vzz_1e21_V_per_m2": 0.66, "asymmetry": 0.0, "Vzz_axis": "along c", "isotope": "91Zr", "quadrupole_coupling_size_MHz": 2.79, "highest_NQR_line_MHz": 0.837}, "Zr2": {"Vzz_1e21_V_per_m2": 2.59, "asymmetry": 0.0, "Vzz_axis": "along c", "isotope": "91Zr", "quadrupole_coupling_size_MHz": 11.0, "highest_NQR_line_MHz": 3.3}, "C": {"Vzz_1e21_V_per_m2": 0.13, "asymmetry": 0.0}, "Se": {"Vzz_1e21_V_per_m2": 7.86, "asymmetry": 0.0}}}, "ground_state": {"method": "r²SCAN", "program": "dft", "energy_above_hull_meV_per_atom": 56, "magnetic_order": "ferromagnetic", "kind_of_order_is_decided_in_this_method": false}, "notes_on_the_results": {"notes": ["At C and Se, a coarser mesh of k-points may change the gradient by up to a quarter, or by 0.04 × 10²¹ V/m² where it is small.", "The remaining notes are on the crystal's structure and ground state.", "The magnetic order is undecided, since a rougher run with opposed spins, which are slight within the atomic spheres, ended near or below parallel spins and wasn't followed up. DFT often gives a metal weak moments that the real one lacks, so this one's may not be real."]}, "run_times": {"this_property": ["r²SCAN single point with electric field gradients, 2 runs (7 atoms, spin-polarised): 25 s (2,000 k-points) and 45 s (3,456 k-points) on 16 vCPUs (AMD EPYC)."]}}